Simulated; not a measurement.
{"formula": "K2CeUN4", "space_group": "P2/m", "property": "refractive index and optical absorption", "method": {"name": "r²SCAN by independent particles, moved to HSE06's gap, without excitons, local fields, phonons or spin–orbit coupling", "program": "dft", "known_error": "In our tests on 54 crystals with direct gaps over 1.2 eV, it missed the refractive index measured below the gap by 3% on average, while Abbe numbers were about a quarter too high, and absorption near the edge was often only half the measured."}, "notes": ["The onsets share the error of HSE06's gap. In our three tests on gaps that end in an empty f level, HSE06 without spin–orbit coupling lay 0 to 1.1 eV above the measured optical gap.", "Coordinates of k are in the reciprocal axes of the conventional cell.", "The remaining notes are on the crystal's structure and ground state.", "In our tests against measurement, r²SCAN bound U₂N₃ too strongly, by 0.12 to 0.15 eV per atom, though it had UN's formation energy right.", "The gap in r²SCAN is typically 20 to 30% too narrow, by our tests.", "With spin–orbit coupling a gap in r²SCAN is usually too narrow, so it needn't be nearer the real one than the gap without."], "caution": "Some of these results are doubtful; see the notes after them.", "values": {"refractive_index_at_long_wavelengths": 2.42, "electronic_permittivity": 5.84, "refractive_index_at_589_nm": 2.57, "refractive_index_at_589_nm_by_polarisation": {"nearly perpendicular to the ab plane": 2.17, "along b": 2.69, "at 4° from a": 2.8}, "birefringence_at_long_wavelengths": 0.52, "birefringence_at_589_nm": 0.628, "abbe_number": 11, "onset_of_direct_absorption_at_1_per_μm_eV": 3.22, "onset_above_band_gap_eV": 0.56, "onset_of_direct_absorption_at_10_per_μm_eV": 3.38, "direct_absorption_at_589_nm_per_μm": 0, "efficiency_of_an_ideal_solar_cell_0.5_μm_thick_by_direct_absorption_percent": 2.7}, "structure": {"cell": {"a": 6.127, "b": 3.595, "c": 6.648, "beta": 107.46}, "sites": [["K", "1a", 0, 0, 0], ["K", "1e", 0.5, 0.5, 0], ["Ce", "1f", 0, 0.5, 0.5], ["U", "1g", 0.5, 0, 0.5], ["N", "2m", 0.2513, 0, 0.6606], ["N", "2n", 0.2931, 0.5, 0.3365]], "relaxed_in": "r²SCAN", "starting_structure": "a calculated one from the Alexandria database"}, "ground_state": {"method": "r²SCAN", "program": "dft", "energy_above_hull_meV_per_atom": 0, "magnetic_order": "none"}, "notes_on_the_results": {"notes": ["Every transition is moved up by 1.44 eV, which makes the least direct gap 2.83 eV, as in HSE06. The band gap in HSE06 is 2.65 eV, and without phonons nothing is absorbed between the two.", "The transition across r²SCAN's least direct gap, at a point near k = (0.06, 0, 0.28), is forbidden or nearly so: its Kane energy 2|p|²/m is under 0.01 eV. No transition at that point up to 3.0 eV higher has a mean Kane energy of 1 eV.", "Direct absorption that is under 1 per μm, but can still matter in a thick piece, begins at the least direct gap of 2.83 eV.", "Some polarisation reaches 1 per μm at 3.19 eV, and at 3.31 eV all of them do, a spread of 0.12 eV. The first polarisation lies along b and the last at 5° from c, 90° apart.", "Up to 10 eV, the mean ε₂, smoothed by 0.1 eV, has peaks of 7.5 at 4.5 eV, 7.1 at 5.0 eV and 4.8 at 7.8 eV.", "Sunlight (AM1.5G) offers 4.5 mA/cm² above the band gap of 2.65 eV, of which a film 500 nm thick on a mirror, with no reflection at its front, absorbs 1.3 by direct transitions. With only the radiative loss of a perfect absorber with that gap, a film's efficiency would be 2.7%. That is as uncertain as the absorption near the edge.", "The shift exceeds the gap that it corrects, so the strength of the absorption near the edge is uncertain. With an empty 5f shell, the real absorption can begin far under HSE06's gap. UO₃'s begins about 1 eV under it (Wei et al., Chem. Sci. 16, 6744, 2025), and uranyl salts absorb from 2.5 eV (Skrodzki et al., Sci. Rep. 8, 11629, 2018), though our HSE06 gives UO₂F₂ a gap of 5.0 eV. If p, d or f levels of uranium form a band edge, spin–orbit coupling mixes them, which can brighten a weak or forbidden transition, though not one that parity forbids, and can shrink the spread between polarisations. r²SCAN misplaces the f levels of Ce and uranium, so the transitions from or to them are unreliable.", "Spin–orbit coupling, which is left out, narrows the least direct gap by 0.28 eV, and may move the onsets by as much. The Abbe number would be lower, with the edge so near to blue light. A solar cell's efficiency could be far from this one."]}, "run_times": {"this_property": ["HSE06 single point with band energies (8 atoms, 120 k-points, bands at 6 k-points): 4.2 min on 16 vCPUs (AMD EPYC).", "r²SCAN single point with independent-particle optics (8 atoms, 120 k-points, 60-point k-mesh for the optics, 85 bands, k·p interpolation between the k-points): 61 s on 4 vCPUs (Intel Xeon).", "r²SCAN single point with independent-particle optics (8 atoms, 120 k-points, 1 k-point for the optics, 36 empty bands): 9 s on 4 vCPUs (AMD EPYC).", "Together these used 71 vCPU-minutes."]}}